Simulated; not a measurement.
{"material": "amorphous Hf₀.₆Nb₀.₄O₂.₂ on SiGe₃", "family": "amorphous insulators on silicon, germanium and other cubic channels", "design": {"channel": "SiGe3", "host": "Hf", "guest": "Nb", "share": 0.4, "nitrogen": 0}, "what": "one periodic stack of amorphous Hf₀.₆Nb₀.₄O₂.₂ and SiGe₃(001), with two interfaces", "formula": "Hf21Nb14Ge64O93Si24", "method": "A stack is periodic, with two abrupt interfaces on SiGe₃(001), and has no native oxide, interlayer, hydrogen or fixed charge. The insulator has just enough extra anions to take the electrons of the faces' cut bonds. The channel is an unstrained, ordered cell of eight atoms, and not a random alloy. The insulator was melted and quenched between the faces by the learned potential PET-MAD, with every mass set to 25 u, under restraints that keep the channel whole, its back bonds free of anions, the anions apart and the film unpolarised. Then r²SCAN relaxed it for up to about eight steps at one k-point, with the channel's inner planes held, and lined up the two sides by the potentials at their atoms. The insulator's edges are medians over 6 cells of the glass alone, which PET-MAD quenched and r²SCAN relaxed. They are from PBE0 with 1/ε∞ of exact exchange, in one snapshot of PET-MAD's zero-point and 300 K vibrations. The channel's edges are HSE06's at r²SCAN's lattice, with the valence edge raised as spin–orbit coupling raises r²SCAN's. The code is our DFT code, but for the channel's lattice and spin–orbit shift and the glass's ε∞, which are VASP's.", "check_against_measurements": {"summary": "This method failed its check, against internal photoemission from one group on 12 channels and photoemission from seven groups on silicon. Between channels, a change in the insulator's conduction edge over the channel's valence edge was 0.68 eV off (root mean square), where 0.5 was allowed and predicting no change gives 0.70. A change of insulator was 0.69 eV off for electrons, against 0.64, and 0.87 for holes, against 0.92. Without silica, both were about twice as far off as predicting no change. Against internal photoemission, the conduction edges of insulators other than silica lay 0.5 eV too low on silicon, on average, and 0.5 eV too high on germanium. Barriers for holes were 0.7 eV too high on average, and Al₂O₃'s and HfO₂'s on silicon 0.9 to 2.3 eV too high. Nine of the alloy channels weren't compared, SiGe among them. The channel's gap, which the barrier for electrons subtracts, is unchecked, as are the density, the permittivity and the bonds.", "properties": {}}, "caveats": ["The potential feels no long-range field, and it sets where the ions near the interface end up, and so the interface's dipole. Melting eight pairs again in r²SCAN moved their mean barriers by up to 0.7 eV, and the standard errors leave that out.", "A stack has a gap if r²SCAN gives it over 0.3 eV at its one k-point. The others are averaged in, and the mean is unsound if they are the majority.", "By our own rule, a cell is partly crystallised if its cations' strongest Bragg peak is over half a perfect crystal's. Glassy ones have 0.15 to 0.4 of it, and some lie between.", "The hybrid's gaps of these glasses can miss those of real films by about 2 eV either way. Silica's is 9.9 eV against a measured 8.9 (Afanas'ev and Stesmans, 2000)."], "this_stack": {"electron_barrier_ev": 1.46, "hole_barrier_ev": 3.236, "r2scan_gap_at_one_k_point_ev": 1.159}, "mean_of_all_stacks": {"electron_barrier_ev": 1.458, "hole_barrier_ev": 3.238, "percent_with_a_gap": 100.0}, "partly_crystallised": false, "strongest_bragg_peak_of_the_cations": 0.324, "mean_atom_of_the_channel_faces": {"bonds_to_insulator_anions": 2.0, "bonds_to_insulator_cations": 0.0, "bonds_along_the_face": 0.0, "share_with_under_four_bonds": 0.0}, "largest_force_left_ev_angstrom": 0.06, "quench_ps": 13.8, "structure_from_learned_potential": {"lattice_angstrom": [[11.229, 0.0, 0.0], [0.0, 11.229, 0.0], [0.0, 0.0, 32.296]], "sites_fractional": [["Ge", 0.0457, 0.0372, 0.4397], ["Ge", 0.249, 0.2515, 0.4239], ["Ge", 0.0184, 0.5339, 0.4394], ["Ge", 0.2308, 0.7465, 0.4263], ["Ge", 0.5298, 0.0278, 0.4316], ["Ge", 0.7401, 0.2491, 0.4237], ["Ge", 0.4588, 0.4552, 0.433], ["Ge", 0.7576, 0.7375, 0.441], ["Ge", 0.3783, 0.1196, 0.3866], ["Ge", 0.3711, 0.6169, 0.3911], ["Ge", 0.8856, 0.1198, 0.3926], ["Ge", 0.8748, 0.6243, 0.391], ["Si", 0.1187, 0.3878, 0.3913], ["Si", 0.1216, 0.8891, 0.388], ["Si", 0.6117, 0.3754, 0.3853], ["Si", 0.6292, 0.8644, 0.3953], ["Si", 0.2503, 0.9984, 0.3462], ["Si", 0.2458, 0.4995, 0.3475], ["Si", 0.7512, 0.9929, 0.3512], ["Si", 0.7472, 0.5, 0.3485], ["Ge", 0.0011, 0.2543, 0.3488], ["Ge", 0.9985, 0.7544, 0.348], ["Ge", 0.4976, 0.248, 0.3441], ["Ge", 0.5009, 0.7493, 0.3501], ["Ge", 0.1264, 0.1236, 0.3042], ["Ge", 0.3736, 0.3764, 0.3042], ["Ge", 0.1264, 0.6236, 0.3042], ["Ge", 0.3736, 0.8764, 0.3042], ["Ge", 0.6264, 0.1236, 0.3042], ["Ge", 0.8736, 0.3764, 0.3042], ["Ge", 0.6264, 0.6236, 0.3042], ["Ge", 0.8736, 0.8764, 0.3042], ["Ge", 0.0014, 0.9986, 0.2598], ["Ge", 0.2486, 0.2514, 0.2598], ["Ge", 0.0014, 0.4986, 0.2598], ["Ge", 0.2486, 0.7514, 0.2598], ["Ge", 0.5014, 0.9986, 0.2598], ["Ge", 0.7486, 0.2514, 0.2598], ["Ge", 0.5014, 0.4986, 0.2598], ["Ge", 0.7486, 0.7514, 0.2598], ["Ge", 0.3736, 0.1236, 0.2163], ["Ge", 0.3736, 0.6236, 0.2163], ["Ge", 0.8736, 0.1236, 0.2163], ["Ge", 0.8736, 0.6236, 0.2163], ["Si", 0.1264, 0.3764, 0.2163], ["Si", 0.1264, 0.8764, 0.2163], ["Si", 0.6264, 0.3764, 0.2163], ["Si", 0.6264, 0.8764, 0.2163], ["Si", 0.2486, 0.9986, 0.1739], ["Si", 0.2486, 0.4986, 0.1739], ["Si", 0.7486, 0.9986, 0.1739], ["Si", 0.7486, 0.4986, 0.1739], ["Ge", 0.0014, 0.2514, 0.1738], ["Ge", 0.0014, 0.7514, 0.1738], ["Ge", 0.5014, 0.2514, 0.1738], ["Ge", 0.5014, 0.7514, 0.1738], ["Ge", 0.1264, 0.1236, 0.1304], ["Ge", 0.3736, 0.3764, 0.1304], ["Ge", 0.1264, 0.6236, 0.1304], ["Ge", 0.3736, 0.8764, 0.1304], ["Ge", 0.6264, 0.1236, 0.1304], ["Ge", 0.8736, 0.3764, 0.1304], ["Ge", 0.6264, 0.6236, 0.1304], ["Ge", 0.8736, 0.8764, 0.1304], ["Ge", 0.0033, 0.9973, 0.0838], ["Ge", 0.2482, 0.2527, 0.0841], ["Ge", 0.9997, 0.5015, 0.0875], ["Ge", 0.25, 0.7518, 0.0845], ["Ge", 0.4966, 0.0026, 0.0884], ["Ge", 0.7482, 0.2519, 0.086], ["Ge", 0.4991, 0.5001, 0.0829], ["Ge", 0.7484, 0.7502, 0.0849], ["Ge", 0.3765, 0.1224, 0.0423], ["Ge", 0.3679, 0.6229, 0.0383], ["Ge", 0.8632, 0.1158, 0.0427], ["Ge", 0.8704, 0.6151, 0.0425], ["Si", 0.1254, 0.3877, 0.0434], ["Si", 0.1372, 0.8828, 0.0392], ["Si", 0.6319, 0.3787, 0.041], ["Si", 0.6166, 0.879, 0.0467], ["Si", 0.2896, 0.9792, 0.9967], ["Si", 0.2191, 0.5231, 0.9959], ["Si", 0.7087, 0.0144, 0.0029], ["Si", 0.769, 0.4769, 0.9957], ["Ge", 0.9789, 0.2693, 0.0074], ["Ge", 0.0154, 0.7337, 0.0037], ["Ge", 0.5213, 0.2346, 0.9997], ["Ge", 0.4914, 0.7673, 0.9987], ["Nb", 0.6042, 0.1161, 0.5171], ["O", 0.9106, 0.8301, 0.7554], ["O", 0.9504, 0.7635, 0.9534], ["O", 0.0301, 0.5794, 0.8475], ["O", 0.0142, 0.7904, 0.6266], ["O", 0.2847, 0.4592, 0.9578], ["O", 0.6879, 0.4168, 0.8046], ["O", 0.2899, 0.1361, 0.7128], ["O", 0.9406, 0.4195, 0.7884], ["O", 0.1847, 0.2364, 0.799], ["O", 0.3809, 0.8752, 0.9831], ["O", 0.5079, 0.1148, 0.5618], ["Hf", 0.136, 0.1242, 0.9193], ["O", 0.1137, 0.6172, 0.9811], ["O", 0.1628, 0.9816, 0.6478], ["Nb", 0.7219, 0.8129, 0.7849], ["Nb", 0.6747, 0.8622, 0.6699], ["Hf", 0.9166, 0.3229, 0.9148], ["O", 0.9963, 0.1967, 0.8794], ["Hf", 0.8681, 0.0744, 0.8534], ["O", 0.7611, 0.4953, 0.5482], ["O", 0.3333, 0.0069, 0.795], ["O", 0.9144, 0.9033, 0.8766], ["O", 0.6881, 0.8119, 0.728], ["O", 0.7842, 0.764, 0.5514], ["Hf", 0.0978, 0.3692, 0.7694], ["O", 0.4105, 0.3652, 0.7208], ["Hf", 0.1215, 0.6714, 0.6045], ["O", 0.0137, 0.0214, 0.7019], ["O", 0.2499, 0.2622, 0.9025], ["O", 0.7494, 0.6268, 0.4805], ["O", 0.6762, 0.9495, 0.5319], ["Nb", 0.1951, 0.0051, 0.7041], ["Hf", 0.682, 0.4425, 0.4982], ["O", 0.4503, 0.4917, 0.7967], ["O", 0.4574, 0.8185, 0.5717], ["Nb", 0.5524, 0.448, 0.8377], ["O", 0.6082, 0.2824, 0.5121], ["O", 0.7714, 0.6655, 0.8035], ["O", 0.2965, 0.8767, 0.7186], ["Hf", 0.7235, 0.2575, 0.774], ["O", 0.7615, 0.9165, 0.9713], ["O", 0.572, 0.0933, 0.6842], ["O", 0.8383, 0.6371, 0.8884], ["Hf", 0.0088, 0.6275, 0.912], ["O", 0.8212, 0.4014, 0.873], ["O", 0.8295, 0.9213, 0.6709], ["Nb", 0.8976, 0.2251, 0.6964], ["O", 0.8568, 0.3621, 0.9803], ["O", 0.1869, 0.04, 0.8661], ["O", 0.2665, 0.7666, 0.6351], ["Hf", 0.8849, 0.613, 0.5341], ["O", 0.6369, 0.9643, 0.6191], ["Hf", 0.9769, 0.9578, 0.64], ["O", 0.954, 0.295, 0.5763], ["O", 0.039, 0.2334, 0.9585], ["Nb", 0.3627, 0.3696, 0.9133], ["O", 0.6782, 0.8135, 0.884], ["Nb", 0.0399, 0.3947, 0.6163], ["O", 0.3657, 0.5537, 0.6803], ["Hf", 0.461, 0.1965, 0.7155], ["O", 0.6249, 0.1189, 0.9837], ["O", 0.9129, 0.0007, 0.5811], ["O", 0.2581, 0.0627, 0.9584], ["O", 0.3536, 0.3456, 0.4513], ["Nb", 0.8918, 0.9363, 0.9312], ["O", 0.7644, 0.187, 0.8265], ["Hf", 0.6344, 0.8334, 0.5774], ["O", 0.215, 0.7353, 0.5584], ["O", 0.3943, 0.0093, 0.6246], ["O", 0.7747, 0.3182, 0.7149], ["O", 0.5915, 0.5757, 0.8718], ["Hf", 0.3405, 0.5092, 0.7485], ["O", 0.2059, 0.505, 0.7912], ["Hf", 0.3839, 0.8363, 0.7836], ["O", 0.9712, 0.5202, 0.4905], ["O", 0.0324, 0.2532, 0.7262], ["O", 0.6507, 0.1307, 0.4475], ["O", 0.7284, 0.5497, 0.9564], ["O", 0.4924, 0.3283, 0.8705], ["O", 0.1657, 0.6888, 0.8984], ["O", 0.9922, 0.7769, 0.5285], ["O", 0.3793, 0.6856, 0.7464], ["Hf", 0.2921, 0.3901, 0.6656], ["O", 0.0348, 0.995, 0.9482], ["Hf", 0.2167, 0.6083, 0.8482], ["O", 0.1554, 0.1489, 0.4521], ["O", 0.5619, 0.2083, 0.7651], ["Hf", 0.3671, 0.732, 0.6852], ["O", 0.026, 0.978, 0.491], ["O", 0.4865, 0.0303, 0.4841], ["O", 0.2908, 0.7497, 0.8226], ["Hf", 0.535, 0.1308, 0.6248], ["O", 0.7902, 0.3565, 0.4592], ["O", 0.5558, 0.8282, 0.7971], ["O", 0.5603, 0.7238, 0.9524], ["O", 0.0019, 0.0607, 0.8105], ["O", 0.9988, 0.5498, 0.5819], ["Hf", 0.8626, 0.5254, 0.8317], ["Hf", 0.8611, 0.913, 0.5223], ["O", 0.7948, 0.9579, 0.8032], ["O", 0.4278, 0.2622, 0.6509], ["Nb", 0.1861, 0.0743, 0.811], ["Nb", 0.9428, 0.9838, 0.759], ["O", 0.2311, 0.9665, 0.5555], ["O", 0.1653, 0.2955, 0.6324], ["O", 0.1275, 0.976, 0.7614], ["O", 0.796, 0.1285, 0.5277], ["O", 0.1752, 0.5148, 0.6316], ["O", 0.5046, 0.82, 0.6739], ["O", 0.8244, 0.0862, 0.9151], ["O", 0.8326, 0.1169, 0.7412], ["O", 0.1934, 0.4236, 0.7173], ["O", 0.2666, 0.8323, 0.4704], ["O", 0.6934, 0.7461, 0.6312], ["Nb", 0.6748, 0.6777, 0.9098], ["Nb", 0.8442, 0.1684, 0.5825], ["O", 0.9072, 0.1432, 0.6429], ["O", 0.6983, 0.2068, 0.6041], ["O", 0.9419, 0.3794, 0.6594], ["O", 0.3354, 0.4999, 0.8756], ["O", 0.4701, 0.2999, 0.9533], ["Nb", 0.3243, 0.8908, 0.5955], ["Hf", 0.1538, 0.8522, 0.5163], ["O", 0.826, 0.8623, 0.4643], ["O", 0.1234, 0.6511, 0.4496], ["O", 0.5285, 0.5081, 0.4773], ["O", 0.0214, 0.4562, 0.9221]]}, "structure_after_r2scan": {"lattice_angstrom": [[11.229, 0.0, 0.0], [0.0, 11.229, 0.0], [0.0, 0.0, 32.296]], "sites_fractional": [["Ge", 0.0519, 0.0378, 0.4387], ["Ge", 0.2531, 0.2517, 0.4247], ["Ge", 0.0212, 0.5315, 0.4376], ["Ge", 0.2342, 0.7429, 0.4265], ["Ge", 0.5299, 0.0275, 0.4308], ["Ge", 0.744, 0.2484, 0.423], ["Ge", 0.4628, 0.4526, 0.4344], ["Ge", 0.7608, 0.7378, 0.4388], ["Ge", 0.3802, 0.1209, 0.3865], ["Ge", 0.3745, 0.6141, 0.3921], ["Ge", 0.8887, 0.1194, 0.393], ["Ge", 0.8775, 0.6232, 0.3901], ["Si", 0.1226, 0.3857, 0.3915], ["Si", 0.1285, 0.8874, 0.3883], ["Si", 0.6143, 0.3736, 0.3859], ["Si", 0.6284, 0.8643, 0.3956], ["Si", 0.252, 0.9996, 0.3456], ["Si", 0.2473, 0.4998, 0.3474], ["Si", 0.7524, 0.9932, 0.3511], ["Si", 0.7476, 0.5001, 0.348], ["Ge", 0.0029, 0.2542, 0.3484], ["Ge", 0.0009, 0.7555, 0.3476], ["Ge", 0.499, 0.2495, 0.3437], ["Ge", 0.501, 0.7489, 0.3497], ["Ge", 0.1264, 0.1236, 0.3042], ["Ge", 0.3736, 0.3764, 0.3042], ["Ge", 0.1264, 0.6236, 0.3042], ["Ge", 0.3736, 0.8764, 0.3042], ["Ge", 0.6264, 0.1236, 0.3042], ["Ge", 0.8736, 0.3764, 0.3042], ["Ge", 0.6264, 0.6236, 0.3042], ["Ge", 0.8736, 0.8764, 0.3042], ["Ge", 0.0014, 0.9986, 0.2598], ["Ge", 0.2486, 0.2514, 0.2598], ["Ge", 0.0014, 0.4986, 0.2598], ["Ge", 0.2486, 0.7514, 0.2598], ["Ge", 0.5014, 0.9986, 0.2598], ["Ge", 0.7486, 0.2514, 0.2598], ["Ge", 0.5014, 0.4986, 0.2598], ["Ge", 0.7486, 0.7514, 0.2598], ["Ge", 0.3736, 0.1236, 0.2163], ["Ge", 0.3736, 0.6236, 0.2163], ["Ge", 0.8736, 0.1236, 0.2163], ["Ge", 0.8736, 0.6236, 0.2163], ["Si", 0.1264, 0.3764, 0.2163], ["Si", 0.1264, 0.8764, 0.2163], ["Si", 0.6264, 0.3764, 0.2163], ["Si", 0.6264, 0.8764, 0.2163], ["Si", 0.2486, 0.9986, 0.1739], ["Si", 0.2486, 0.4986, 0.1739], ["Si", 0.7486, 0.9986, 0.1739], ["Si", 0.7486, 0.4986, 0.1739], ["Ge", 0.0014, 0.2514, 0.1738], ["Ge", 0.0014, 0.7514, 0.1738], ["Ge", 0.5014, 0.2514, 0.1738], ["Ge", 0.5014, 0.7514, 0.1738], ["Ge", 0.1264, 0.1236, 0.1304], ["Ge", 0.3736, 0.3764, 0.1304], ["Ge", 0.1264, 0.6236, 0.1304], ["Ge", 0.3736, 0.8764, 0.1304], ["Ge", 0.6264, 0.1236, 0.1304], ["Ge", 0.8736, 0.3764, 0.1304], ["Ge", 0.6264, 0.6236, 0.1304], ["Ge", 0.8736, 0.8764, 0.1304], ["Ge", 0.0048, 0.9958, 0.0849], ["Ge", 0.25, 0.2501, 0.0847], ["Ge", 0.0018, 0.4993, 0.0874], ["Ge", 0.2485, 0.7514, 0.0849], ["Ge", 0.4984, 0.9993, 0.0885], ["Ge", 0.7476, 0.2547, 0.0879], ["Ge", 0.499, 0.4996, 0.0841], ["Ge", 0.7492, 0.7486, 0.0855], ["Ge", 0.3758, 0.1178, 0.0425], ["Ge", 0.3665, 0.6203, 0.0396], ["Ge", 0.8658, 0.1199, 0.0467], ["Ge", 0.8734, 0.6157, 0.0423], ["Si", 0.1277, 0.3828, 0.043], ["Si", 0.1344, 0.8798, 0.0384], ["Si", 0.6297, 0.3765, 0.0419], ["Si", 0.6191, 0.8758, 0.0463], ["Si", 0.289, 0.9733, 0.9974], ["Si", 0.2206, 0.5197, 0.9968], ["Si", 0.7193, 0.018, 0.0074], ["Si", 0.7745, 0.4698, 0.9992], ["Ge", 0.982, 0.2627, 0.0085], ["Ge", 0.0156, 0.7316, 0.0017], ["Ge", 0.5246, 0.2276, 0.0021], ["Ge", 0.489, 0.7621, 0.0009], ["Nb", 0.6118, 0.1165, 0.5142], ["O", 0.915, 0.8322, 0.7522], ["O", 0.9499, 0.7506, 0.9512], ["O", 0.0337, 0.5672, 0.8467], ["O", 0.0169, 0.7839, 0.628], ["O", 0.288, 0.4585, 0.9582], ["O", 0.6917, 0.4278, 0.8074], ["O", 0.3119, 0.1132, 0.7117], ["O", 0.9342, 0.4031, 0.7872], ["O", 0.1889, 0.2337, 0.7966], ["O", 0.3826, 0.8712, 0.9832], ["O", 0.5093, 0.1243, 0.5583], ["Hf", 0.1316, 0.1107, 0.9186], ["O", 0.1166, 0.6137, 0.9813], ["O", 0.1716, 0.9704, 0.6461], ["Nb", 0.731, 0.8136, 0.7803], ["Nb", 0.6682, 0.887, 0.6677], ["Hf", 0.9181, 0.3167, 0.9158], ["O", 0.9944, 0.1917, 0.8797], ["Hf", 0.8695, 0.0739, 0.8498], ["O", 0.769, 0.4969, 0.5471], ["O", 0.337, 0.9949, 0.7944], ["O", 0.9081, 0.8996, 0.8685], ["O", 0.6892, 0.8227, 0.7248], ["O", 0.7859, 0.7637, 0.5492], ["Hf", 0.0994, 0.3664, 0.7678], ["O", 0.3972, 0.3465, 0.7221], ["Hf", 0.1281, 0.6691, 0.605], ["O", 0.0241, 0.0172, 0.6992], ["O", 0.2537, 0.2558, 0.9045], ["O", 0.7539, 0.6269, 0.4786], ["O", 0.6765, 0.9501, 0.5293], ["Nb", 0.2052, 0.9925, 0.7026], ["Hf", 0.6918, 0.4457, 0.4964], ["O", 0.4528, 0.4774, 0.7972], ["O", 0.4562, 0.8187, 0.5722], ["Nb", 0.5538, 0.4553, 0.8407], ["O", 0.6278, 0.2814, 0.5115], ["O", 0.7836, 0.6681, 0.8011], ["O", 0.2936, 0.8575, 0.7193], ["Hf", 0.7472, 0.2801, 0.7717], ["O", 0.8, 0.9335, 0.9795], ["O", 0.583, 0.0688, 0.6799], ["O", 0.8391, 0.6246, 0.8875], ["Hf", 0.0133, 0.6172, 0.9109], ["O", 0.8254, 0.3956, 0.8737], ["O", 0.8295, 0.929, 0.669], ["Nb", 0.9124, 0.2275, 0.6924], ["O", 0.8596, 0.3562, 0.9824], ["O", 0.1891, 0.0388, 0.8637], ["O", 0.273, 0.7591, 0.6357], ["Hf", 0.8924, 0.614, 0.5324], ["O", 0.6402, 0.9715, 0.6119], ["Hf", 0.9806, 0.9524, 0.6386], ["O", 0.9678, 0.2894, 0.5725], ["O", 0.0336, 0.218, 0.9591], ["Nb", 0.3657, 0.3631, 0.9155], ["O", 0.723, 0.8138, 0.9127], ["Nb", 0.0548, 0.391, 0.6114], ["O", 0.379, 0.5428, 0.6808], ["Hf", 0.478, 0.1899, 0.7111], ["O", 0.6319, 0.1164, 0.986], ["O", 0.9201, 0.9964, 0.5798], ["O", 0.2522, 0.054, 0.959], ["O", 0.357, 0.3439, 0.4529], ["Nb", 0.878, 0.9205, 0.9245], ["O", 0.7722, 0.1904, 0.8214], ["Hf", 0.635, 0.8305, 0.5747], ["O", 0.2158, 0.7395, 0.5592], ["O", 0.3985, 0.0133, 0.6219], ["O", 0.7958, 0.3275, 0.7105], ["O", 0.5943, 0.5922, 0.872], ["Hf", 0.3459, 0.5005, 0.7485], ["O", 0.2089, 0.4983, 0.7909], ["Hf", 0.3939, 0.825, 0.7835], ["O", 0.9742, 0.5183, 0.489], ["O", 0.0491, 0.2515, 0.7223], ["O", 0.6531, 0.1298, 0.4473], ["O", 0.7365, 0.5379, 0.9574], ["O", 0.5086, 0.3346, 0.8751], ["O", 0.1704, 0.6779, 0.8978], ["O", 0.9953, 0.7776, 0.5277], ["O", 0.3936, 0.6751, 0.7463], ["Hf", 0.2964, 0.3866, 0.6658], ["O", 0.0301, 0.9767, 0.9379], ["Hf", 0.2236, 0.5987, 0.8478], ["O", 0.1578, 0.1508, 0.4529], ["O", 0.5909, 0.225, 0.7557], ["Hf", 0.3757, 0.7223, 0.6848], ["O", 0.0293, 0.9782, 0.49], ["O", 0.4862, 0.0345, 0.4831], ["O", 0.3049, 0.7372, 0.8232], ["Hf", 0.5434, 0.1289, 0.6191], ["O", 0.7979, 0.3584, 0.457], ["O", 0.5661, 0.8236, 0.7972], ["O", 0.555, 0.6964, 0.9563], ["O", 0.0072, 0.0605, 0.8078], ["O", 0.0106, 0.5478, 0.5795], ["Hf", 0.8624, 0.5219, 0.8317], ["Hf", 0.8623, 0.9136, 0.5197], ["O", 0.7949, 0.9624, 0.798], ["O", 0.4497, 0.2598, 0.6516], ["Nb", 0.1921, 0.0706, 0.8086], ["Nb", 0.948, 0.9865, 0.7559], ["O", 0.2314, 0.968, 0.5558], ["O", 0.1802, 0.2921, 0.6292], ["O", 0.1319, 0.9738, 0.7595], ["O", 0.8092, 0.1191, 0.5245], ["O", 0.1859, 0.5118, 0.6305], ["O", 0.5051, 0.8213, 0.6739], ["O", 0.8132, 0.0725, 0.9099], ["O", 0.8468, 0.1245, 0.7379], ["O", 0.1933, 0.4301, 0.7163], ["O", 0.2697, 0.8264, 0.4714], ["O", 0.6875, 0.7631, 0.6303], ["Nb", 0.6837, 0.6611, 0.9174], ["Nb", 0.8562, 0.1645, 0.5788], ["O", 0.9204, 0.1431, 0.6398], ["O", 0.7112, 0.2041, 0.6008], ["O", 0.9591, 0.3796, 0.6549], ["O", 0.3434, 0.492, 0.8751], ["O", 0.4687, 0.2907, 0.9557], ["Nb", 0.3227, 0.8912, 0.596], ["Hf", 0.1555, 0.8547, 0.5158], ["O", 0.8307, 0.8614, 0.4624], ["O", 0.1219, 0.6512, 0.4485], ["O", 0.5313, 0.5041, 0.4793], ["O", 0.0259, 0.4474, 0.9237]]}, "definitions": "The barrier for holes is the channel's valence edge less the insulator's, and that for electrons is the insulator's conduction edge less the channel's. By our own rule, the glass's valence edge passes over one filled level for every 20 anions, which in oxides usually puts it 0.2 to 0.7 eV under the highest, and with nitrogen can put it further. Its conduction edge passes over up to as many empty levels that are spread over fewer than ten atoms.", "run_times": ["r²SCAN and HSE06 on the channel's crystal in our DFT code (8 atoms): 227 s on 16 vCPUs (AMD EPYC).", "melt, quench and vibrations of the glass with PET-MAD, 6 runs (96 atoms): 1,964 to 2,461 s each on 4 vCPUs (AMD EPYC).", "r²SCAN relaxation of the glass in our DFT code, 6 runs (96 atoms): 124 to 821 s each on 16 vCPUs (AMD EPYC).", "levels of the glass in our DFT code, once with HSE06 and twice with dielectric-dependent PBE0, 6 runs (96 atoms): 454 to 756 s each on 16 vCPUs (AMD EPYC, Intel Xeon).", "melt and quench of the insulator on the channel with PET-MAD, 10 runs (216 atoms): 1,114 to 1,412 s each on 16 vCPUs (AMD EPYC).", "r²SCAN relaxation of the stack in our DFT code, 10 runs (216 atoms): 258 to 770 s each on 16 vCPUs (AMD EPYC, Intel Xeon)."]}